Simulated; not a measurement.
{"formula": "GeSe2", "space_group": "Ibam", "property": "Seebeck coefficient against doping and temperature", "of": {"carriers": "electrons"}, "method": {"name": "Boltzmann equation at a constant relaxation time, on HSE06's bands with spin–orbit coupling, as our own script fitted them to its levels and r²SCAN's", "program": "The DFT code and BoltzTraP2 26.3.1"}, "notes": ["BoltzTraP2 interpolated the bands from 198 k-points that symmetry leaves distinct, and misses further points near the edges by about 1 meV.", "Each mass is that of one parabolic band with as many electrons and the same conductivity or Seebeck coefficient.", "The values without an axis are for grains of all orientations side by side.", "While one sign of carrier conducts, the coefficient depends on how the relaxation time changes with energy, and not on its length. The second set of values has scattering in proportion to the density of states, which in doped crystals missed measurements by more, nearly always falling short, and sometimes had the wrong sign.", "Doping only moves the Fermi level in the static crystal's bands, which is crude at 10²¹ per cm³. Phonon drag and polarons are left out, and whether the crystal can be so doped or so heated isn't calculated.", "The remaining notes are on the crystal's structure and ground state.", "The gap in r²SCAN+rVV10 is typically 20 to 30% too narrow, by our tests."], "caution": "Some of these results are doubtful; see the notes after them.", "values": {"net_doping_per_cm3": [1e+18, 1e+19, 1e+20, 1e+21], "seebeck_coefficient_microvolt_per_K": {"300 K": [-394, -205, -65, null], "600 K": [-486, -290, -120, null], "900 K": [-542, -346, -166, null]}, "seebeck_coefficient_with_scattering_by_density_of_states_microvolt_per_K": {"300 K": [-344, -160, -38, null], "600 K": [-433, -240, -76, null], "900 K": [-484, -288, -109, null]}, "seebeck_coefficient_by_axis_microvolt_per_K": {"a": {"300 K": [-396, -206, -66, null], "600 K": [-488, -293, -122, null], "900 K": [-544, -347, -165, null]}, "b": {"300 K": [-393, -203, -64, null], "600 K": [-484, -289, -118, null], "900 K": [-540, -343, -163, null]}, "c": {"300 K": [-394, -205, -64, null], "600 K": [-485, -290, -120, null], "900 K": [-545, -348, -170, null]}}, "conductivity_over_relaxation_time_1e18_per_ohm_m_s": {"300 K": [0.059, 0.59, 5.4, null], "600 K": [0.056, 0.56, 5.2, null], "900 K": [0.053, 0.53, 5.0, null]}, "conductivity_over_relaxation_time_by_axis_1e18_per_ohm_m_s": {"a": {"300 K": [0.052, 0.52, 4.9, null], "600 K": [0.05, 0.5, 4.8, null], "900 K": [0.048, 0.48, 4.5, null]}, "b": {"300 K": [0.071, 0.7, 6.3, null], "600 K": [0.066, 0.66, 6.1, null], "900 K": [0.062, 0.61, 5.7, null]}, "c": {"300 K": [0.055, 0.55, 5.0, null], "600 K": [0.052, 0.52, 4.9, null], "900 K": [0.049, 0.49, 4.6, null]}}, "undoped_seebeck_coefficient_microvolt_per_K": {"900 K": -480}, "undoped_seebeck_coefficient_with_scattering_by_density_of_states_microvolt_per_K": {"900 K": -853}, "undoped_seebeck_coefficient_by_axis_microvolt_per_K": {"a": {"900 K": -334}, "b": {"900 K": -581}, "c": {"900 K": -517}}, "undoped_conductivity_over_relaxation_time_1e18_per_ohm_m_s": {"900 K": 0.00012}, "undoped_conductivity_over_relaxation_time_by_axis_1e18_per_ohm_m_s": {"a": {"900 K": 0.00012}, "b": {"900 K": 0.00013}, "c": {"900 K": 0.00011}}, "undoped_carriers_of_each_sign_per_cm3": {"900 K": 1700000000000000.0}, "fermi_level_above_the_conduction_band_bottom_eV": {"300 K": [-0.05, 0.02, 0.16, null], "600 K": [-0.16, -0.04, 0.14, null], "900 K": [-0.3, -0.11, 0.11, null]}, "conductivity_mass_in_electron_masses": {"300 K": [0.47, 0.48, 0.52, null], "600 K": [0.5, 0.5, 0.54, null], "900 K": [0.53, 0.54, 0.57, null]}, "seebeck_mass_in_electron_masses": {"300 K": [0.46, 0.46, 0.48, null], "600 K": [0.47, 0.47, 0.48, null], "900 K": [0.49, 0.49, 0.51, null]}, "highest_power_factor_over_relaxation_time_1e10_W_per_m_K2_s": {"300 K": 2.8, "600 K": 8.0, "900 K": 21}, "doping_at_that_power_factor_per_cm3": {"300 K": 3e+19, "600 K": 8e+20, "900 K": 9e+20}, "seebeck_coefficient_at_that_power_factor_microvolt_per_K": {"300 K": -133, "600 K": -52, "900 K": -82}, "with_a_coefficient_of_at_least_100_microvolt_per_K": {"highest_power_factor_over_relaxation_time_1e10_W_per_m_K2_s": {"600 K": 7.6, "900 K": 15}, "doping_at_that_power_factor_per_cm3": {"600 K": 7e+19, "900 K": 3e+20}, "seebeck_coefficient_at_that_power_factor_microvolt_per_K": {"600 K": -139, "900 K": -101}}, "gap_of_these_bands_eV": 1.71}, "structure": {"cell": {"a": 6.254, "b": 9.082, "c": 6.135}, "sites": [["Ge", "4a", 0, 0, 0.25], ["Se", "8j", 0.2165, 0.1319, 0]], "relaxed_in": "r²SCAN+rVV10", "starting_structure": "a calculated one from the Alexandria database"}, "ground_state": {"method": "r²SCAN+rVV10", "program": "dft", "energy_above_hull_meV_per_atom": 40, "magnetic_order": "none"}, "notes_on_the_results": {"notes": ["The bands are r²SCAN's, corrected by a fit to HSE06's own levels at 42 k-points. Near the edges the fit misses a point that is left out of it by about 2 meV, on average.", "The bands have a gap of 1.71 eV, against a gap of 1.14 eV in r²SCAN with spin–orbit coupling.", "Within 0.3 eV of their bottom, the conduction bands have minima at the zone-boundary point k = (0, 1, 0) (one valley). Here k is in the reciprocal axes of the conventional cell. Valleys with a barrier of under 15 meV between them count as one.", "The undoped values hang on the gap, and the coefficient above all on the assumption that electrons and holes have the same relaxation time. At 900 K they hold only for a perfect crystal, since a real one's defects can outnumber so few carriers. At 900 K the coefficient can be tens of μV/K off, since the sums count no state over 18 kT from the Fermi level. At 300 and 600 K the gap is too wide for the sums to give them.", "A null Seebeck coefficient at one doping is where the Fermi level would lie over 0.5 eV beyond the gap, which wasn't calculated.", "The highest power factor is sought among the dopings of 10¹⁷ to 10²¹ per cm³ that give the coefficient the carriers' own sign, and leave the Fermi level within 0.5 eV of the gap. At 600 and 900 K it is still rising at one of those limits. At 600 and 900 K its coefficient is under 100 μV/K in size, so the carriers' own conduction of heat would leave a poor thermoelectric.", "The remaining notes are on the crystal's structure and ground state.", "The crystal lies 40 meV per atom above another structure of this formula, one from the Materials Project in space group I-42d, whose strongest bonds, judged by their lengths, form a three-dimensional network."], "on_the_method": {"known_error": "In our only tests with gaps over 1 eV in r²SCAN, on three oxides and TiCoSb, whose gaps reach 2.2 eV, it fell short of all 14 measured coefficients, typically by a third."}}, "run_times": {"this_property": ["r²SCAN single point, 2 runs (6 atoms): 3 s (48 k-points) and 7 s (6×6×6 k-mesh) on 4 vCPUs (AMD EPYC).", "r²SCAN single point with band energies, 2 runs (6 atoms, 48 k-points): 5 s (bands at 15 k-points) and 8 s (bands at 77 k-points) on 4 vCPUs (AMD EPYC).", "r²SCAN+SOC single point with band energies, 4 runs (6 atoms, 48 k-points): from 13 s (bands at 57 k-points) to 38 s (bands at 142 k-points) on 16 vCPUs, summing to 85 s.", "r²SCAN+SOC single point with band energies, 2 runs (6 atoms, 48 k-points): 13 s (bands at 4 k-points) and 15 s (bands at 8 k-points) on 4 vCPUs (AMD EPYC).", "Gaussian-process model of a hybrid's correction to the bands, 3 runs: 1 s each on 4 vCPUs (AMD EPYC), summing to 3 s.", "HSE06+SOC single point with band energies, 2 runs (6 atoms, 3×3×3 k-mesh, light settings): 95 s (bands at 19 k-points) and 1.7 min (bands at 15 k-points) on 16 vCPUs (AMD EPYC).", "BoltzTraP2, band interpolation and Boltzmann transport (6 atoms, 6 bands, 198 irreducible k-points): 3 s on 4 vCPUs (AMD EPYC).", "BoltzTraP2, band interpolation and search for valleys (6 atoms, 6 bands, 198 irreducible k-points): 2 s on 4 vCPUs (AMD EPYC).", "Together these used 79 vCPU-minutes."]}}